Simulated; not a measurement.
{"material": "Ba(110) on TaN-ended Ta₂N(10−11) (ε-Fe₂N structure)", "family": "metal films on conducting carbides and nitrides", "design": {"metal": "Ba(110)", "substrate": "Ta2N(10-11):TaN"}, "interface": "Ba(110) on TaN-ended Ta₂N(10−11) (ε-Fe₂N structure)", "metal_structure": "bcc", "model": "A clean film on a clean face, at 0 K. It is strained to a common cell with at least six of its atoms to a layer, and never to a smaller one or a multiple of that, even where the two lattices match, so it usually meets the face at many different sites. The work of adhesion is the work to part them, or twice the metal's surface energy if that is less. The contact angle follows from it by the Young–Dupré equation.", "method": "r²SCAN+rVV10 with PAW at 450 eV, in the DFT code. The learned potential PET-MAD searched for the face's reconstruction and the film's placing, and DFT relaxed the lowest that it found, with the ceramic's lower half held and the film's outer layers rigid. There is no dipole correction. Each material's crystal and surface energy, and an insulator's band edges, were calculated once beforehand, and aren't among this design's timed runs.", "check_against_measurements": {"summary": "The work of adhesion was compared with published wetting, mostly read at second hand (Samsonov 1980, Xiao 1996, Nicholas 1998, Frage 2002, and others). Nearly all is of liquid drops, whose works were divided by 0.78, the median ratio of the liquids' measured tensions to the calculated surface energies. Only six pairs on these crystals were scored, too few for a verdict. Changes between Ag, Cu, Co and Ni on TiN were 0.89 J/m² off, against 1.68 for predicting none. The one change of substrate was 2.7 J/m² off, against a single doubtful angle for Co on ZrN, so the least change is supported only for a change of metal. On TiN and TiC, Ag, Cu, Co and Sn came out 0.5 to 1.2 J/m² too high. Pairs that reacted in the laboratory or were disputed were left out, though some are allowed here, such as Co on TiC. The angle was not scored, and the height is unchecked. Those six are all on the rock salt structure. Two that were found later, Cu on Mo₂C and Ag on Ti₂SnC, were missed by 0.1 and 0.2 J/m². The second was calculated to wet fully, so its value is just twice silver's surface energy. The other structures are unchecked, as are films of Sb, Bi and compounds.", "properties": {"work of adhesion": {"bar": "missed, with an error in a change of 1.30 J/m² where at most 0.45 was allowed, on 4 independent changes where 8 were needed", "least_change_taken_as_resolved": "1.5 J/m²"}}}, "warnings": ["This face's ending names its highest atoms, or an ionic crystal's highest cation, which needn't make up its whole outer plane."], "caution": "Some of these results are doubtful; see the notes after them.", "work_of_adhesion_J_per_m2": 0.8, "work_to_part_J_per_m2": 1.71, "work_to_part_before_sides_relax_J_per_m2": 2.1, "work_to_part_by_PET_MAD_J_per_m2": 1.37, "given_back_as_sides_relax_J_per_m2": {"film": 0.35, "ceramic": 0.05}, "contact_angle_degrees": 0, "metal_surface_energy_J_per_m2": 0.4, "ceramic_surface_energy_mean_of_both_faces_J_per_m2": 3.28, "first_layer_above_highest_ceramic_atom_angstrom": 2.01, "first_layer_to_nearest_ceramic_atom": {"Ba–Ta": {"least_angstrom": 3.37, "mean_angstrom": 3.43, "film_atoms": 8, "film_atoms_near_the_least": 8, "near_means_within_angstrom": 0.35}, "Ba–N": {"least_angstrom": 2.65, "mean_angstrom": 2.81, "film_atoms": 8, "film_atoms_near_the_least": 8, "near_means_within_angstrom": 0.35}}, "in_the_top_angstrom_of_a_cell_of_the_bare_face": "2 N and 2 Ta", "area_angstrom2": 141.8, "film_principal_strains": [0.0227, -0.0229], "angle_as_laid_between_film_shortest_in_plane_bond_and_face_shortest_repeat_degrees": 34.8, "k_mesh": [4, 2, 1], "crystals": ["Ta₂N is indexed in P-31m, with a = 5.279 Å, c = 4.921 Å, as DFT relaxed it. It started from the Materials Project's entry mp-1079438, which PET-MAD relaxed first."], "structure_relaxed_by_PET_MAD": {"cell_angstrom": [[-5.286, 4.913, 0.0], [-13.009, -14.74, 0.0], [0.0, 0.0, 33.252]], "elements": ["Ta", "Ta", "Ta", "Ta", "Ta", "Ta", "Ta", "Ta", "Ta", "Ta", "Ta", "Ta", "N", "N", "N", "N", "Ta", "Ta", "Ta", "Ta", "N", "N", "N", "N", "Ta", "Ta", "Ta", "Ta", "N", "N", "N", "N", "Ta", "Ta", "Ta", "Ta", "Ta", "Ta", "Ta", "Ta", "Ta", "Ta", "Ta", "Ta", "Ta", "Ta", "Ta", "Ta", "N", "N", "N", "N", "Ta", "Ta", "Ta", "Ta", "N", "N", "N", "N", "Ta", "Ta", "Ta", "Ta", "N", "N", "N", "N", "Ta", "Ta", "Ta", "Ta", "Ta", "Ta", "Ta", "Ta", "Ta", "Ta", "Ta", "Ta", "Ta", "Ta", "Ta", "Ta", "N", "N", "N", "N", "Ta", "Ta", "Ta", "Ta", "N", "N", "N", "N", "Ta", "Ta", "Ta", "Ta", "N", "N", "N", "N", "Ta", "Ta", "Ta", "Ta", "Ba", "Ba", "Ba", "Ba", "Ba", "Ba", "Ba", "Ba", "Ba", "Ba", "Ba", "Ba", "Ba", "Ba", "Ba", "Ba", "Ba", "Ba", "Ba", "Ba", "Ba", "Ba", "Ba", "Ba", "Ba", "Ba", "Ba", "Ba", "Ba", "Ba", "Ba", "Ba"], "positions_angstrom": [[-11.287, -8.196, 5.5], [-9.356, -3.283, 5.5], [-13.218, -13.109, 5.5], [-7.426, 1.63, 5.5], [-13.908, -7.703, 5.998], [-11.977, -2.789, 5.998], [-2.83, 2.124, 5.998], [-4.76, -2.789, 5.998], [-10.931, -10.792, 6.497], [-9.0, -5.879, 6.497], [-5.138, 3.947, 6.497], [-7.069, -0.966, 6.497], [-14.158, -5.761, 6.634], [-6.941, -5.761, 6.634], [-16.089, -10.674, 6.634], [-5.01, -0.848, 6.634], [-12.064, -5.699, 6.986], [-10.133, -0.786, 6.986], [-13.994, -10.612, 6.986], [-2.916, -0.786, 6.986], [-10.567, -7.167, 7.172], [-8.636, -2.254, 7.172], [-12.498, -12.08, 7.172], [-6.705, 2.659, 7.172], [-16.331, -8.73, 7.468], [-9.115, -8.73, 7.468], [-5.253, 1.096, 7.468], [-7.184, -3.817, 7.468], [-14.188, -8.614, 7.834], [-12.257, -3.701, 7.834], [-3.11, 1.212, 7.834], [-5.041, -3.701, 7.834], [-12.04, -8.503, 8.128], [-10.11, -3.59, 8.128], [-13.971, -13.416, 8.128], [-8.179, 1.324, 8.128], [-14.381, -6.654, 8.697], [-7.164, -6.654, 8.697], [-16.311, -11.567, 8.697], [-5.233, -1.741, 8.697], [-10.115, -6.433, 9.16], [-8.184, -1.52, 9.16], [-12.046, -11.346, 9.16], [-6.253, 3.393, 9.16], [-14.387, -9.472, 9.782], [-12.456, -4.559, 9.782], [-3.309, 0.354, 9.782], [-5.24, -4.559, 9.782], [-12.249, -9.366, 10.05], [-10.319, -4.453, 10.05], [-1.171, 0.46, 10.05], [-8.388, 0.46, 10.05], [-17.321, -9.261, 10.317], [-10.104, -9.266, 10.325], [-6.244, 0.549, 10.308], [-8.168, -4.353, 10.331], [-13.911, -5.861, 10.644], [-6.687, -5.86, 10.645], [-15.841, -10.764, 10.645], [-4.76, -0.952, 10.638], [-12.46, -7.4, 10.98], [-10.52, -2.489, 10.976], [-14.395, -12.308, 10.973], [-3.316, -2.498, 10.971], [-10.313, -7.332, 11.176], [-8.377, -2.418, 11.184], [-12.252, -12.234, 11.172], [-6.458, 2.496, 11.154], [-15.414, -7.182, 11.425], [-8.184, -7.182, 11.426], [-4.332, 2.636, 11.388], [-6.251, -2.274, 11.438], [-10.448, -5.366, 11.971], [-8.524, -0.452, 11.989], [-12.399, -10.267, 11.979], [-1.32, -0.454, 11.968], [-13.562, -5.067, 12.617], [-6.29, -5.064, 12.614], [-15.517, -9.984, 12.629], [-4.376, -0.168, 12.599], [-10.521, -8.203, 13.209], [-8.546, -3.29, 13.228], [-12.462, -13.1, 13.171], [-6.634, 1.628, 13.133], [-15.602, -8.048, 13.491], [-8.344, -8.059, 13.482], [-4.494, 1.763, 13.413], [-6.377, -3.161, 13.506], [-13.478, -8.061, 13.623], [-11.49, -3.159, 13.617], [-2.378, 1.764, 13.586], [-4.243, -3.149, 13.705], [-11.941, -9.53, 14.022], [-9.974, -4.642, 13.996], [-0.823, 0.292, 13.994], [-7.986, 0.283, 14.034], [-10.418, -11.009, 14.132], [-8.447, -6.099, 14.09], [-4.647, 3.664, 14.112], [-6.499, -1.213, 14.117], [-13.628, -6.169, 14.61], [-6.351, -6.196, 14.567], [-15.582, -11.085, 14.619], [-4.454, -1.173, 14.54], [-11.56, -5.973, 14.484], [-9.55, -1.07, 14.511], [-13.504, -10.874, 14.491], [-2.394, -1.014, 14.525], [-1.77, -3.55, 16.652], [-4.569, -1.23, 17.209], [-6.439, -4.315, 16.437], [-9.95, -3.888, 16.782], [-8.578, -8.86, 16.319], [-12.29, -8.402, 16.842], [-10.937, -13.7, 16.317], [-2.217, 2.15, 17.024], [-0.271, -0.242, 20.34], [-4.489, 0.618, 20.901], [-3.529, -3.753, 20.717], [-7.72, -2.98, 20.708], [-6.752, -7.274, 20.588], [-10.933, -6.702, 20.628], [-9.977, -11.106, 20.333], [-14.231, -10.453, 20.673], [-1.947, -1.774, 24.21], [-6.216, -1.16, 24.21], [-5.199, -5.459, 24.21], [-9.468, -4.845, 24.21], [-8.451, -9.144, 24.21], [-12.72, -8.53, 24.21], [-11.704, -12.829, 24.21], [-2.964, 2.525, 24.21], [-0.321, 0.068, 27.752], [-4.59, 0.682, 27.752], [-3.573, -3.617, 27.752], [-7.842, -3.003, 27.752], [-6.825, -7.302, 27.752], [-11.094, -6.688, 27.752], [-10.077, -10.986, 27.752], [-14.346, -10.372, 27.752]]}, "structure_relaxed_by_DFT": {"cell_angstrom": [[-5.286, 4.913, 0.0], [-13.009, -14.74, 0.0], [0.0, 0.0, 33.252]], "elements": ["Ta", "Ta", "Ta", "Ta", "Ta", "Ta", "Ta", "Ta", "Ta", "Ta", "Ta", "Ta", "N", "N", "N", "N", "Ta", "Ta", "Ta", "Ta", "N", "N", "N", "N", "Ta", "Ta", "Ta", "Ta", "N", "N", "N", "N", "Ta", "Ta", "Ta", "Ta", "Ta", "Ta", "Ta", "Ta", "Ta", "Ta", "Ta", "Ta", "Ta", "Ta", "Ta", "Ta", "N", "N", "N", "N", "Ta", "Ta", "Ta", "Ta", "N", "N", "N", "N", "Ta", "Ta", "Ta", "Ta", "N", "N", "N", "N", "Ta", "Ta", "Ta", "Ta", "Ta", "Ta", "Ta", "Ta", "Ta", "Ta", "Ta", "Ta", "Ta", "Ta", "Ta", "Ta", "N", "N", "N", "N", "Ta", "Ta", "Ta", "Ta", "N", "N", "N", "N", "Ta", "Ta", "Ta", "Ta", "N", "N", "N", "N", "Ta", "Ta", "Ta", "Ta", "Ba", "Ba", "Ba", "Ba", "Ba", "Ba", "Ba", "Ba", "Ba", "Ba", "Ba", "Ba", "Ba", "Ba", "Ba", "Ba", "Ba", "Ba", "Ba", "Ba", "Ba", "Ba", "Ba", "Ba", "Ba", "Ba", "Ba", "Ba", "Ba", "Ba", "Ba", "Ba"], "positions_angstrom": [[-11.287, -8.196, 5.5], [-9.356, -3.283, 5.5], [-13.218, -13.109, 5.5], [-7.426, 1.63, 5.5], [-13.908, -7.703, 5.998], [-11.977, -2.789, 5.998], [-2.83, 2.124, 5.998], [-4.76, -2.789, 5.998], [-10.931, -10.792, 6.497], [-9.0, -5.879, 6.497], [-5.138, 3.947, 6.497], [-7.069, -0.966, 6.497], [-14.158, -5.761, 6.634], [-6.941, -5.761, 6.634], [-16.089, -10.674, 6.634], [-5.01, -0.848, 6.634], [-12.064, -5.699, 6.986], [-10.133, -0.786, 6.986], [-13.994, -10.612, 6.986], [-2.916, -0.786, 6.986], [-10.567, -7.167, 7.172], [-8.636, -2.254, 7.172], [-12.498, -12.08, 7.172], [-6.705, 2.659, 7.172], [-16.331, -8.73, 7.468], [-9.115, -8.73, 7.468], [-5.253, 1.096, 7.468], [-7.184, -3.817, 7.468], [-14.188, -8.614, 7.834], [-12.257, -3.701, 7.834], [-3.11, 1.212, 7.834], [-5.041, -3.701, 7.834], [-12.04, -8.503, 8.128], [-10.11, -3.59, 8.128], [-13.971, -13.416, 8.128], [-8.179, 1.324, 8.128], [-14.381, -6.654, 8.697], [-7.164, -6.654, 8.697], [-16.311, -11.567, 8.697], [-5.233, -1.741, 8.697], [-10.115, -6.433, 9.16], [-8.184, -1.52, 9.16], [-12.046, -11.346, 9.16], [-6.253, 3.393, 9.16], [-14.387, -9.472, 9.782], [-12.456, -4.559, 9.782], [-3.309, 0.354, 9.782], [-5.24, -4.559, 9.782], [-12.249, -9.366, 10.05], [-10.319, -4.453, 10.05], [-1.171, 0.46, 10.05], [-8.388, 0.46, 10.05], [-17.323, -9.259, 10.299], [-10.105, -9.264, 10.309], [-6.245, 0.558, 10.295], [-8.172, -4.353, 10.312], [-13.917, -5.88, 10.623], [-6.696, -5.878, 10.626], [-15.845, -10.787, 10.619], [-4.768, -0.967, 10.608], [-12.456, -7.407, 10.949], [-10.521, -2.494, 10.946], [-14.388, -12.32, 10.941], [-3.309, -2.498, 10.945], [-10.326, -7.33, 11.167], [-8.389, -2.411, 11.164], [-12.261, -12.241, 11.163], [-6.467, 2.497, 11.15], [-15.419, -7.192, 11.418], [-8.195, -7.188, 11.42], [-4.338, 2.639, 11.39], [-6.257, -2.28, 11.413], [-10.482, -5.368, 11.961], [-8.559, -0.452, 11.97], [-12.426, -10.277, 11.965], [-1.343, -0.461, 11.958], [-13.588, -5.09, 12.581], [-6.348, -5.09, 12.589], [-15.535, -10.008, 12.588], [-4.418, -0.183, 12.554], [-10.524, -8.197, 13.178], [-8.571, -3.288, 13.167], [-12.469, -13.11, 13.15], [-6.639, 1.633, 13.137], [-15.635, -8.052, 13.449], [-8.389, -8.059, 13.443], [-4.525, 1.755, 13.385], [-6.434, -3.147, 13.448], [-13.513, -8.036, 13.552], [-11.549, -3.13, 13.549], [-2.421, 1.783, 13.536], [-4.312, -3.116, 13.599], [-11.959, -9.519, 13.989], [-9.997, -4.617, 13.982], [-0.832, 0.301, 13.998], [-8.039, 0.308, 13.998], [-10.47, -10.997, 14.118], [-8.51, -6.093, 14.107], [-4.689, 3.654, 14.134], [-6.572, -1.183, 14.091], [-13.656, -6.203, 14.597], [-6.409, -6.231, 14.603], [-15.627, -11.112, 14.602], [-4.488, -1.209, 14.504], [-11.607, -5.907, 14.438], [-9.639, -0.997, 14.452], [-13.568, -10.812, 14.435], [-2.434, -0.958, 14.472], [-2.252, -3.593, 16.627], [-4.711, -0.663, 17.087], [-6.519, -4.191, 16.37], [-9.972, -3.611, 16.646], [-8.534, -8.999, 16.343], [-12.118, -8.478, 16.668], [-10.829, -13.751, 16.261], [-1.859, 2.042, 16.908], [-0.261, -0.376, 20.003], [-4.424, 0.609, 20.713], [-3.567, -3.729, 20.448], [-7.746, -2.835, 20.412], [-6.869, -7.156, 20.368], [-11.041, -6.521, 20.202], [-10.069, -11.061, 20.163], [-14.233, -10.432, 20.438], [-1.9, -1.791, 23.932], [-6.169, -1.177, 23.932], [-5.152, -5.476, 23.932], [-9.421, -4.862, 23.932], [-8.404, -9.16, 23.932], [-12.673, -8.546, 23.932], [-11.656, -12.845, 23.932], [-2.916, 2.508, 23.932], [-0.273, 0.052, 27.474], [-4.542, 0.666, 27.474], [-3.526, -3.633, 27.474], [-7.795, -3.019, 27.474], [-6.778, -7.318, 27.474], [-11.047, -6.704, 27.474], [-10.03, -11.003, 27.474], [-14.299, -10.389, 27.474]]}, "work_of_adhesion_is_capped": "The calculated work to part is larger than the metal's own work of cohesion, so the work of adhesion is the latter. The work to part is the interface's, and a margin of under about 0.1 J/m² doesn't settle which would break first.", "notes_on_the_results": {"warnings": ["The first layer's atoms have moved sideways against one another by 1.3 Å in rms, so that layer has turned or rearranged under the rest of the film, and the results are for that structure. In PET-MAD this placing takes 1.37 J/m² to part, against a median of 1.35 for all 16."]}, "run_times": ["search of a film's placings with PET-MAD (140 atoms): 117 s on 16 vCPUs (Intel Xeon).", "r²SCAN+rVV10 relaxation of a slab, 5 runs (32 to 140 atoms): 23 to 1,246 s each on 16 vCPUs (AMD EPYC)."]}